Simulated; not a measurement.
{"series": "Ions by the loss of X from Zn(iPr)X, in the gas", "what_changes": "the ligand X", "about": "These values are gathered from the members' own records, and the series may have further members that aren't given here. A pair of members is compared in the methods that have both. The methods disagree on it if two put it in opposite orders, each by more than any stated margin, and it's otherwise too close to tell if one is within that margin. Signs are counted likewise. A percentage is null where the mean size is within the margin. Agreement between methods doesn't show that they're right.", "quantities": [{"quantity": "the threshold at 0 K of dissociative attachment, with the electron on what is lost, in eV", "methods_and_checks": ["A threshold is the least energy that an electron has to bring for the parts at rest, with no barrier or resonance calculated, and a negative one means that the step gives out energy. Single points in PySCF, in a triple-zeta basis with diffuse functions (quadruple zeta for CCSD(T)), on ωB97X-D3(BJ) structures, with a shared spin–orbit shift and, unless the value is vertical, zero-point energy. A member may never have been made. Each ion has the lowest form that any start reached. Other isomers weren't searched for, and may lie lower. Thresholds of attachment aren't checked against measurements."], "members": [{"member": "e⁻ + ZnH(iPr) → Zn(iPr) + H⁻ (X = H)", "ωB97M-V": 2.51, "PBE0-D3(BJ)": 2.5, "r²SCAN-D4": 2.46, "B2GP-PLYP-D3(BJ)": 2.63, "CCSD(T)": 2.55}, {"member": "e⁻ + ZnMe(iPr) → Zn(iPr) + CH3⁻ (X = Me)", "ωB97M-V": 2.98, "PBE0-D3(BJ)": 2.96, "r²SCAN-D4": 2.9, "B2GP-PLYP-D3(BJ)": 2.96, "CCSD(T)": 3.03}, {"member": "e⁻ + ZnEt(iPr) → Zn(iPr) + C2H5⁻ (X = Et)", "ωB97M-V": 2.98, "PBE0-D3(BJ)": 2.97, "r²SCAN-D4": 2.91, "B2GP-PLYP-D3(BJ)": 2.99, "CCSD(T)": 3.07}, {"member": "e⁻ + Zn(iPr)2 → Zn(iPr) + iPr⁻ (X = iPr, isopropyl)", "ωB97M-V": 2.81, "PBE0-D3(BJ)": 2.76, "r²SCAN-D4": 2.67, "B2GP-PLYP-D3(BJ)": 2.82, "CCSD(T)": 2.92}], "agreement": {"margin": 0.05, "all methods": {"on_each_member's_sign": {"agree": 4, "disagree": 0}, "on_each_pair's_order": {"agree": 5, "disagree": 0, "too_close_to_tell": 1}}, "PBE0-D3(BJ) against ωB97M-V": {"on_each_member's_sign": {"agree": 4, "disagree": 0}, "on_each_pair's_order": {"agree": 5, "disagree": 0, "too_close_to_tell": 1}, "mean_difference": -0.0225, "mean_absolute_difference_as_percent_of_the_mean_size": 0.8, "mean_absolute_difference_in_changes_between_members_as_percent_of_their_mean_size": 8.2}, "r²SCAN-D4 against ωB97M-V": {"on_each_member's_sign": {"agree": 4, "disagree": 0}, "on_each_pair's_order": {"agree": 5, "disagree": 0, "too_close_to_tell": 1}, "mean_difference": -0.085, "mean_absolute_difference_as_percent_of_the_mean_size": 3.0, "mean_absolute_difference_in_changes_between_members_as_percent_of_their_mean_size": 17.7}, "B2GP-PLYP-D3(BJ) against ωB97M-V": {"on_each_member's_sign": {"agree": 4, "disagree": 0}, "on_each_pair's_order": {"agree": 5, "disagree": 0, "too_close_to_tell": 1}, "mean_difference": 0.03, "mean_absolute_difference_as_percent_of_the_mean_size": 1.4, "mean_absolute_difference_in_changes_between_members_as_percent_of_their_mean_size": 26.6}, "CCSD(T) against ωB97M-V": {"on_each_member's_sign": {"agree": 4, "disagree": 0}, "on_each_pair's_order": {"agree": 5, "disagree": 0, "too_close_to_tell": 1}, "mean_difference": 0.0725, "mean_absolute_difference_as_percent_of_the_mean_size": 2.6, "mean_absolute_difference_in_changes_between_members_as_percent_of_their_mean_size": 15.8}}}, {"quantity": "the threshold at 0 K of dissociative ionisation, in eV", "methods_and_checks": ["A threshold is the least energy that an electron has to bring for the parts at rest, with no barrier or resonance calculated, and a negative one means that the step gives out energy. Single points in PySCF, in a triple-zeta basis with diffuse functions (quadruple zeta for CCSD(T)), on ωB97X-D3(BJ) structures, with a shared spin–orbit shift and, unless the value is vertical, zero-point energy. A member may never have been made. Each ion has the lowest form that any start reached. Other isomers weren't searched for, and may lie lower. The check that follows covers only the members that are marked as within it. On 16 measured thresholds of dissociative ionisation (of halomethanes, three hydrides and three carbonyls), ωB97M-V is off by a mean of 0.25 eV (2.1%), which passes the limit of 3% that was set beforehand, as do its trends."], "members": [{"member": "e⁻ + ZnH(iPr) → Zn(iPr)⁺ + H + 2 e⁻ (X = H)", "ωB97M-V": 10.04, "PBE0-D3(BJ)": 9.83, "r²SCAN-D4": 9.97, "B2GP-PLYP-D3(BJ)": 9.84, "CCSD(T)": 10.03}, {"member": "e⁻ + ZnMe(iPr) → Zn(iPr)⁺ + CH3 + 2 e⁻ (X = Me)", "ωB97M-V": 9.8, "PBE0-D3(BJ)": 9.63, "r²SCAN-D4": 9.6, "B2GP-PLYP-D3(BJ)": 9.62, "CCSD(T)": 9.84}, {"member": "e⁻ + ZnEt(iPr) → Zn(iPr)⁺ + C2H5 + 2 e⁻ (X = Et)", "ωB97M-V": 9.5, "PBE0-D3(BJ)": 9.33, "r²SCAN-D4": 9.3, "B2GP-PLYP-D3(BJ)": 9.35, "CCSD(T)": 9.6}, {"member": "e⁻ + Zn(iPr)2 → Zn(iPr)⁺ + iPr + 2 e⁻ (X = iPr, isopropyl)", "ωB97M-V": 9.28, "PBE0-D3(BJ)": 9.1, "r²SCAN-D4": 9.08, "B2GP-PLYP-D3(BJ)": 9.17, "CCSD(T)": 9.45}], "agreement": {"margin": 0.05, "all methods": {"on_each_member's_sign": {"agree": 4, "disagree": 0}, "on_each_pair's_order": {"agree": 6, "disagree": 0}}, "PBE0-D3(BJ) against ωB97M-V": {"on_each_member's_sign": {"agree": 4, "disagree": 0}, "on_each_pair's_order": {"agree": 6, "disagree": 0}, "mean_difference": -0.182, "mean_absolute_difference_as_percent_of_the_mean_size": 1.9, "mean_absolute_difference_in_changes_between_members_as_percent_of_their_mean_size": 5.0}, "r²SCAN-D4 against ωB97M-V": {"on_each_member's_sign": {"agree": 4, "disagree": 0}, "on_each_pair's_order": {"agree": 6, "disagree": 0}, "mean_difference": -0.167, "mean_absolute_difference_as_percent_of_the_mean_size": 1.7, "mean_absolute_difference_in_changes_between_members_as_percent_of_their_mean_size": 15.1}, "B2GP-PLYP-D3(BJ) against ωB97M-V": {"on_each_member's_sign": {"agree": 4, "disagree": 0}, "on_each_pair's_order": {"agree": 6, "disagree": 0}, "mean_difference": -0.16, "mean_absolute_difference_as_percent_of_the_mean_size": 1.7, "mean_absolute_difference_in_changes_between_members_as_percent_of_their_mean_size": 11.6}, "CCSD(T) against ωB97M-V": {"on_each_member's_sign": {"agree": 4, "disagree": 0}, "on_each_pair's_order": {"agree": 6, "disagree": 0}, "mean_difference": 0.075, "mean_absolute_difference_as_percent_of_the_mean_size": 0.8, "mean_absolute_difference_in_changes_between_members_as_percent_of_their_mean_size": 23.3}}}, {"quantity": "the threshold at 0 K of dissociative attachment, with the electron on what remains, in eV", "methods_and_checks": ["A threshold is the least energy that an electron has to bring for the parts at rest, with no barrier or resonance calculated, and a negative one means that the step gives out energy. Single points in PySCF, in a triple-zeta basis with diffuse functions (quadruple zeta for CCSD(T)), on ωB97X-D3(BJ) structures, with a shared spin–orbit shift and, unless the value is vertical, zero-point energy. A member may never have been made. Each ion has the lowest form that any start reached. Other isomers weren't searched for, and may lie lower. Thresholds of attachment aren't checked against measurements."], "members": [{"member": "e⁻ + ZnH(iPr) → Zn(iPr)⁻ + H (X = H)", "ωB97M-V": 2.47, "PBE0-D3(BJ)": 2.36, "r²SCAN-D4": 2.44, "B2GP-PLYP-D3(BJ)": 2.39, "CCSD(T)": 2.43}, {"member": "e⁻ + ZnMe(iPr) → Zn(iPr)⁻ + CH3 (X = Me)", "ωB97M-V": 2.23, "PBE0-D3(BJ)": 2.16, "r²SCAN-D4": 2.07, "B2GP-PLYP-D3(BJ)": 2.17, "CCSD(T)": 2.25}, {"member": "e⁻ + ZnEt(iPr) → Zn(iPr)⁻ + C2H5 (X = Et)", "ωB97M-V": 1.93, "PBE0-D3(BJ)": 1.86, "r²SCAN-D4": 1.77, "B2GP-PLYP-D3(BJ)": 1.91, "CCSD(T)": 2.01}, {"member": "e⁻ + Zn(iPr)2 → Zn(iPr)⁻ + iPr (X = iPr, isopropyl)", "ωB97M-V": 1.72, "PBE0-D3(BJ)": 1.63, "r²SCAN-D4": 1.55, "B2GP-PLYP-D3(BJ)": 1.72, "CCSD(T)": 1.85}], "agreement": {"margin": 0.05, "all methods": {"on_each_member's_sign": {"agree": 4, "disagree": 0}, "on_each_pair's_order": {"agree": 6, "disagree": 0}}, "PBE0-D3(BJ) against ωB97M-V": {"on_each_member's_sign": {"agree": 4, "disagree": 0}, "on_each_pair's_order": {"agree": 6, "disagree": 0}, "mean_difference": -0.085, "mean_absolute_difference_as_percent_of_the_mean_size": 4.1, "mean_absolute_difference_in_changes_between_members_as_percent_of_their_mean_size": 5.5}, "r²SCAN-D4 against ωB97M-V": {"on_each_member's_sign": {"agree": 4, "disagree": 0}, "on_each_pair's_order": {"agree": 6, "disagree": 0}, "mean_difference": -0.13, "mean_absolute_difference_as_percent_of_the_mean_size": 6.2, "mean_absolute_difference_in_changes_between_members_as_percent_of_their_mean_size": 16.5}, "B2GP-PLYP-D3(BJ) against ωB97M-V": {"on_each_member's_sign": {"agree": 4, "disagree": 0}, "on_each_pair's_order": {"agree": 6, "disagree": 0}, "mean_difference": -0.04, "mean_absolute_difference_as_percent_of_the_mean_size": 1.9, "mean_absolute_difference_in_changes_between_members_as_percent_of_their_mean_size": 11.0}, "CCSD(T) against ωB97M-V": {"on_each_member's_sign": {"agree": 4, "disagree": 0}, "on_each_pair's_order": {"agree": 6, "disagree": 0}, "mean_difference": 0.0475, "mean_absolute_difference_as_percent_of_the_mean_size": 3.2, "mean_absolute_difference_in_changes_between_members_as_percent_of_their_mean_size": 22.4}}}]}